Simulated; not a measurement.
{"formula": "Ni2Rh3Pt3", "space_group": "Pmmm", "property": "Bader charges", "method": {"name": "r²SCAN, with Bader's analysis of the density", "program": "our DFT code", "known_error": "In our tests on over 100 crystals, our DFT code's and VASP's mean charges of an element differed by 0.01 e in the median, and by about 0.3 e at most, in perchlorates, where our DFT code's match a calculation with all the electrons."}, "notes": ["Sites are numbered by element in the order of the structure's list, and are given only where an element's atoms differ by 0.05 e or more.", "A Bader charge is not an oxidation state: in a salt it's usually smaller, and in an alloy it also counts how the atoms share the space.", "Our own script averages the atoms' charges, and gives any maximum of the density on a bond between two like atoms of a non-metal or metalloid to those atoms.", "Electrons between the atoms, as in an electride, count as an atom's unless the density has a maximum there.", "The values leave out spin–orbit coupling.", "The remaining notes are on the crystal's structure and ground state.", "r²SCAN can give a metal moments that are too large, or that the real one lacks, and can choose the wrong order."], "structure": {"cell": {"a": 3.784, "b": 3.796, "c": 7.626}, "sites": [["Ni", "2q", 0, 0, 0.2457], ["Rh", "1b", 0.5, 0, 0], ["Rh", "1e", 0, 0.5, 0], ["Rh", "1g", 0, 0.5, 0.5], ["Pt", "1d", 0.5, 0, 0.5], ["Pt", "2t", 0.5, 0.5, 0.2475]], "relaxed_in": "r²SCAN", "starting_structure": "a calculated one from the Alexandria database"}, "values": {"mean_charges_e": {"Ni": 0.43, "Rh": 0.05, "Pt": -0.34}, "charges_of_unlike_sites_e": {"Rh1": 0.03, "Rh2": 0.03, "Rh3": 0.1, "Pt1": -0.3, "Pt2": -0.36}, "mean_basin_volumes_Å3": {"Ni": 10.0, "Rh": 13.8, "Pt": 16.0}}, "ground_state": {"method": "r²SCAN", "program": "our DFT code", "energy_above_hull_meV_per_atom": 26, "magnetic_order": "ferromagnetic"}, "run_times": {"this_property": ["Our DFT code, r²SCAN single point with Bader charges (8 atoms, 800 k-points, spin-polarised): 34 s on 16 vCPUs (AMD EPYC)."]}}